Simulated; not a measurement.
{"film": "amorphous Si₂N₂O", "guest": "W", "charge": "0", "method": "Plane-wave PAW DFT in our DFT code, at Γ, in fixed periodic cells with one added atom of the guest. Many starts were proposed by a learned potential, and r²SCAN found every structure here, with a cutoff of 330 eV, coarse grids and a held total spin. Energies are single points at those structures, with a free spin and the program's search for lower electronic states, in r²SCAN, r²SCAN+rVV10 and PBEsol at 570 eV, and in HSE06 and DD-PBE0 at 510 eV. (The cutoffs are smooth, and the program's warnings quote their upper ends, 10% higher.) Another method may prefer another site, spin or path than r²SCAN's. DD-PBE0 is PBE0 with 1/ε∞ of exact exchange, here 0.3. A full shell with a wide gap was tested for a magnetic state only in r²SCAN. There is no spin–orbit coupling, and no thermal or zero-point term. A cell's highest filled and lowest empty Kohn–Sham levels are given where they lie at the guest, shifted for its images, which can put them outside the gap.", "cells": "The film is modelled by 6 periodic cells, with no surface, which were chosen from 32 for a low energy, a wide gap and few dangling bonds. First the learned potential PET-MAD-S 1.6 quenched 1 from the melt at a median rate of about 60 K/ps, with springs to keep hot anions from pairing; learned NEP potentials quenched 5 from the melt at a median rate of about 4 K/ps and a chosen density, with springs against gas molecules, and the learned PET-MAD-S 1.6 annealed those. r²SCAN, in an earlier build of our DFT code, then aged each by keeping whichever of over 100 local disturbances lowered it, and r²SCAN+rVV10 relaxed it to zero stress. This record uses 3 of them.", "check_against_measurements": "This film and charge haven't been checked. In the method's main check, which it missed, singly charged ions' barriers in SiO₂ and As₂Se₃ were about a quarter too low. Six looser comparisons were from 56% too low to 31% too high, and four disputed or doubtful measurements were missed by factors of 2 to 9.", "known_errors": "Cells' barriers scatter by a median 21% of their mean. A missed chain leaves a barrier too high, and a missed site too low. Searched twice as hard from another seed, 11 barriers under 2.8 eV moved by a mean of 7% (37% at worst). Higher ones are usually too high: 11 moved by a mean of 12% (39% at worst), mostly downwards. The RPA, at r²SCAN's structures, differed from 113 full shells' barriers by a mean of 4%, and VASP's r²SCAN from 14 barriers by 1%. In cells four times as large, 9 barriers at charge +1 moved by a mean of 1.4%, and 3 other saddles weren't found again. Real films have rarer and deeper traps, and other defects, than a few small cells do.", "film_alone": {"atoms_in_a_cell": {"N": 44, "O": 22, "Si": 44}, "density_g_per_cm3": 2.84, "r²SCAN_permittivity_at_Γ_as_a_median_of_three_cells": {"static": 6.3, "optical": 3.3}, "gap_at_Γ_eV": {"r²SCAN": 3.74, "r²SCAN+rVV10": 3.68, "PBEsol": 3.19, "HSE06": 4.68, "DD-PBE0": 5.89}, "flaws_summed_over_these_cells": {"O with 3 bonds": 1, "Si with 5 bonds": 1, "N with 4 bonds": 1, "N with 2 bonds": 1}}, "definitions": "A cell's barrier is the highest top on the lowest chain of hops found that takes the guest from its lowest site to a site at least 10 Å away, and counts from the lowest site. The search, in r²SCAN, pulled the guest from the low sites in many directions, ran elastic bands between some of them, converged the saddles that mattered, and relaxed to both sides of each. The other methods were run only at the first site and r²SCAN's one or two highest tops, so they can miss their own highest. It's that atom's own barrier, with no field and no other defect. The charge is the whole cell's, and the barrier has no correction for its images. The film's strain energy is that of its atoms as they stand, with the guest taken away, over the untouched film. Its lasting change compares the last site with the first, each emptied and relaxed. Two of the film's atoms count as bonded up to 0.33 Å over their covalent radii's sum, unless both are Si, Ge, B or P and they share two or more N, O or C neighbours. A bond is listed as broken or made only if their distance also changes by over 0.5 Å, and a metal's contacts with metals, Si or Ge aren't listed.", "this_charge's_mean_energy_over_the_stablest_at_mid-gap_eV": {"r²SCAN": 0.0, "HSE06": 0.0}, "mean_barrier_eV": {"r²SCAN": 4.08, "r²SCAN+rVV10": 4.05, "PBEsol": 4.07, "HSE06": 4.32, "DD-PBE0": 4.44}, "methods_spread_percent_of_r²SCAN's": 10, "methods_agree_on_the_cells'_order": true, "rates": {"about": "log₁₀ of the rate a second of such a move, from each method's mean barrier, with an assumed prefactor of 10¹³ a second, no field, and the film and the charge unchanged. An error of 0.2 eV is 1.5 powers of ten at 400 °C.", "100 °C": {"r²SCAN": -42.1, "r²SCAN+rVV10": -41.7, "PBEsol": -42.0, "HSE06": -45.3, "DD-PBE0": -47.0, "r²SCAN's_slowest_and_fastest_cells": [-53.3, -34.0]}, "400 °C": {"r²SCAN": -17.5, "r²SCAN+rVV10": -17.3, "PBEsol": -17.5, "HSE06": -19.3, "DD-PBE0": -20.2, "r²SCAN's_slowest_and_fastest_cells": [-23.8, -13.0]}}, "by_cell": {"cell 1": {"search": "9 paths that a learned potential proposed, 761 pulls (243 of them drawing together atoms of the film that had lost a bond) and 22 bands met 234 sites and 52 converged saddles, in 24,611 force calls, of which the last 7,629 gained little or nothing.", "barrier_eV": {"r²SCAN": 3.85, "r²SCAN+rVV10": 3.8, "PBEsol": 3.74, "HSE06": 4.16, "DD-PBE0": 4.3}, "r²SCAN": {"lowest_site": {"film's_bonds_changed": {"broken": {"Si–N": 2}}, "neighbours_Å": "N 1.97, N 2.10, Si 2.37, O 2.56, Si 2.62, N 2.73", "guest's_Bader_charge_e": 0.94, "cell's_moment_μB": 2.0, "guest's_Hirshfeld_moment_μB": 1.59, "highest_filled_level": {"over_the_film's_valence_edge_eV": 1.04, "share_on_the_guest": 0.6}, "lowest_empty_level": {"over_the_film's_valence_edge_eV": 2.48, "share_on_the_guest": 0.54}, "film's_strain_energy_eV": 5.92, "atoms_within_3.6_Å_of_the_guest_xyz": "N 1.61 1.13 0.09; N -1.97 0.06 0.72; Si -1.19 1.47 -1.44; O -0.15 0.34 2.54; Si 1.46 -0.17 -2.18; N 1.32 -1.80 1.56; Si -1.68 -0.34 2.36; N 0.04 2.65 -1.52; Si 1.19 -0.58 2.83; Si 1.36 2.84 -0.42; Si 2.97 0.64 1.02; O -1.66 0.58 -2.75; N -1.34 -2.00 2.41; O 2.17 -1.66 -2.04; Si -3.15 1.27 0.52; Si 0.04 -2.95 1.97; N -2.57 2.35 -0.74"}, "highest_top": {"distance_from_the_lowest_site_Å": 4.9, "film's_bonds_changed_since_then": {"made": {"Si–N": 2}}, "neighbours_Å": "O 2.03, O 2.17, O 2.22", "guest's_Bader_charge_e": 1.18, "cell's_moment_μB": 2.0, "guest's_Hirshfeld_moment_μB": 2.15, "film's_strain_energy_eV": 5.29, "atoms_within_3.6_Å_of_the_guest_xyz": "O -1.45 1.19 0.77; O 0.43 -1.96 -0.81; O 0.12 1.96 -1.02; Si -0.19 1.43 2.14; Si 0.87 2.84 0.23; N -2.61 -0.67 -1.78; N 2.40 2.14 0.41; Si -3.05 0.92 0.91; N -3.12 -0.76 0.98; Si -0.71 -2.95 -1.60; O 2.24 0.27 -2.72; O -0.81 -2.80 2.09; N -0.06 3.20 1.63; N -2.10 -2.89 -0.40; Si -0.90 2.82 -2.04"}, "hops": [{"top_eV": 3.5, "neighbours_at_the_top_Å": "O 1.80, N 2.29, O 2.35, Si 2.44, N 2.48, Si 2.53, Si 2.53", "next_site_eV": 2.32, "neighbours_there_Å": "O 1.71, O 2.29, Si 2.45, Si 2.46", "guest_moves_Å": 3.1, "film's_largest_move_Å": 2.5, "lesser_sites_passed": 2}, {"top_eV": 3.75, "neighbours_at_the_top_Å": "O 1.69, O 2.46, Si 2.59, O 2.68, O 2.87", "next_site_eV": 1.85, "neighbours_there_Å": "O 1.73, N 2.25, N 2.40, Si 2.49, N 2.54, O 2.55, O 2.65", "guest_moves_Å": 2.0, "film's_largest_move_Å": 0.6}, {"top_eV": 3.85, "neighbours_at_the_top_Å": "O 2.03, O 2.17, O 2.22", "next_site_eV": 2.17, "neighbours_there_Å": "O 2.13, O 2.14, O 2.17, N 2.25, Si 2.47, Si 2.60", "guest_moves_Å": 2.6, "film's_largest_move_Å": 2.1, "lesser_sites_passed": 6}, {"top_eV": 3.16, "top_is": "a site with next to no barrier beside it", "neighbours_at_the_top_Å": "O 2.11, O 2.25, Si 2.53, N 2.67", "next_site_eV": 2.43, "neighbours_there_Å": "N 1.94, N 2.27, Si 2.43, N 2.76", "guest_moves_Å": 2.9, "film's_largest_move_Å": 1.2, "lesser_sites_passed": 1}, {"top_eV": 3.83, "neighbours_at_the_top_Å": "N 1.99, O 2.12, N 2.35, Si 2.37, N 2.43, Si 2.59", "next_site_eV": 2.72, "neighbours_there_Å": "N 2.07, N 2.09, O 2.10, N 2.30, Si 2.38, Si 2.43", "guest_moves_Å": 1.7, "film's_largest_move_Å": 1.1, "lesser_sites_passed": 2}, {"top_eV": 3.79, "neighbours_at_the_top_Å": "N 1.99, O 2.14, N 2.18, Si 2.29, N 2.42", "next_site_eV": 1.9, "neighbours_there_Å": "N 1.86, N 2.27, N 2.30, Si 2.37, Si 2.48, O 2.68", "guest_moves_Å": 0.7, "film's_largest_move_Å": 1.8, "lesser_sites_passed": 3}], "film's_bonds_changed_at_the_end": {"broken": {"Si–N": 3}, "made": {"Si–N": 3, "Si–O": 1}}, "lasting_change_in_the_film_eV": 0.0}}, "cell 2": {"search": "6 paths that a learned potential proposed, 1066 pulls (281 of them drawing together atoms of the film that had lost a bond) and 39 bands met 308 sites and 73 converged saddles, in 35,200 force calls, of which the last 4,198 gained little or nothing.", "barrier_eV": {"r²SCAN": 3.48, "r²SCAN+rVV10": 3.5, "PBEsol": 3.47, "HSE06": 3.5, "DD-PBE0": 3.56}, "r²SCAN": {"lowest_site": {"film's_bonds_changed": {"broken": {"Si–N": 4}, "made": {"Si–O": 1, "Si–Si": 1}}, "neighbours_Å": "N 2.00, N 2.03, N 2.04, N 2.26, Si 2.50", "cell's_moment_μB": 2.0, "guest's_Hirshfeld_moment_μB": 1.43, "highest_filled_level": {"over_the_film's_valence_edge_eV": 2.14, "share_on_the_guest": 0.53}, "lowest_empty_level": {"over_the_film's_valence_edge_eV": 3.16, "share_on_the_guest": 0.5}, "film's_strain_energy_eV": 9.17, "atoms_within_3.6_Å_of_the_guest_xyz": "N -1.51 0.40 1.24; N -1.36 0.06 -1.51; N 0.98 -1.70 0.55; N 1.21 0.01 -1.91; Si 0.10 2.48 -0.29; Si -0.18 -0.49 -2.62; Si -2.59 -0.95 1.34; N 2.95 1.10 -0.12; Si 0.67 -3.12 -0.36; N -1.70 2.77 -0.16; Si -2.37 1.95 1.14; Si 2.75 0.56 -1.72; Si 1.94 -1.84 1.92; N -0.97 -3.13 -0.98; Si -2.99 -0.42 -1.62"}, "highest_top": {"distance_from_the_lowest_site_Å": 2.7, "film's_bonds_changed_since_then": {"broken": {"Si–N": 1, "Si–O": 1, "Si–Si": 1}, "made": {"Si–N": 4}}, "neighbours_Å": "N 1.94, O 2.12, Si 2.30, N 2.57, O 2.83, N 2.92", "guest's_Bader_charge_e": 0.61, "cell's_moment_μB": 2.0, "guest's_Hirshfeld_moment_μB": 1.59, "highest_filled_level": {"over_the_film's_valence_edge_eV": 2.09, "share_on_the_guest": 0.54}, "lowest_empty_level": {"over_the_film's_valence_edge_eV": 3.73, "share_on_the_guest": 0.43}, "film's_strain_energy_eV": 5.41, "atoms_within_3.6_Å_of_the_guest_xyz": "N 1.46 1.18 -0.50; O -0.38 0.64 1.98; Si -0.97 0.25 -2.07; N 0.08 -1.26 -2.24; Si 0.65 2.72 -0.37; O -2.68 0.61 0.69; N -2.17 -1.90 -0.45; Si -2.07 0.70 2.15; Si 2.87 0.51 -1.12; N 1.82 -2.43 0.74; Si -1.00 -2.50 -1.66; Si 0.53 -0.11 3.21; Si -3.19 -0.38 -0.51; N 2.73 -1.10 -1.69; N -2.74 0.21 -2.00; N 0.27 -1.79 3.01; N 2.20 -0.31 2.73"}, "hops": [{"top_eV": 1.7, "neighbours_at_the_top_Å": "N 1.99, N 2.00, N 2.03, N 2.33, Si 2.50", "next_site_eV": 1.0, "neighbours_there_Å": "N 1.99, N 2.00, N 2.07, N 2.28, Si 2.56", "guest_moves_Å": 0.2, "film's_largest_move_Å": 1.2}, {"top_eV": 3.48, "neighbours_at_the_top_Å": "N 1.94, O 2.12, Si 2.30, N 2.57, O 2.83, N 2.92", "next_site_eV": 1.96, "neighbours_there_Å": "N 1.78, O 2.07, Si 2.34, Si 2.42, O 2.46", "guest_moves_Å": 3.6, "film's_largest_move_Å": 2.4, "lesser_sites_passed": 7}, {"top_eV": 3.44, "neighbours_at_the_top_Å": "N 1.88, N 2.08, O 2.21, Si 2.28, N 2.34, Si 2.48", "next_site_eV": 2.49, "neighbours_there_Å": "N 1.94, N 2.10, N 2.17, O 2.20, Si 2.48", "guest_moves_Å": 1.5, "film's_largest_move_Å": 1.9, "lesser_sites_passed": 6}, {"top_eV": 3.24, "neighbours_at_the_top_Å": "N 2.00, O 2.02, Si 2.31, Si 2.68, N 2.86", "next_site_eV": 2.58, "neighbours_there_Å": "N 1.94, O 2.16, Si 2.43, N 2.47, Si 2.47", "guest_moves_Å": 1.2, "film's_largest_move_Å": 1.3, "lesser_sites_passed": 1}, {"top_eV": 3.29, "neighbours_at_the_top_Å": "N 2.15, N 2.23, Si 2.33, N 2.43, N 2.48, Si 2.54, N 2.54", "next_site_eV": 1.94, "neighbours_there_Å": "O 1.96, N 2.21, Si 2.46, N 2.60, Si 2.67", "guest_moves_Å": 4.6, "film's_largest_move_Å": 0.8, "lesser_sites_passed": 8}, {"top_eV": 3.46, "neighbours_at_the_top_Å": "N 2.00, N 2.07, Si 2.21, O 2.60, N 2.76, Si 2.82", "next_site_eV": 2.63, "neighbours_there_Å": "N 2.08, N 2.11, N 2.30, N 2.36, Si 2.39, Si 2.42", "guest_moves_Å": 4.1, "film's_largest_move_Å": 1.1, "lesser_sites_passed": 4}], "film's_bonds_changed_at_the_end": {"broken": {"Si–N": 2, "Si–O": 1, "Si–Si": 1}, "made": {"Si–N": 4}}, "lasting_change_in_the_film_eV": -3.74}}, "cell 3": {"search": "13 paths that a learned potential proposed, 1133 pulls (496 of them drawing together atoms of the film that had lost a bond) and 31 bands met 421 sites and 94 converged saddles, in 37,810 force calls, of which the last 14,426 gained little or nothing.", "barrier_eV": {"r²SCAN": 4.91, "r²SCAN+rVV10": 4.86, "PBEsol": 5.01, "HSE06": 5.29, "DD-PBE0": 5.47}, "r²SCAN": {"lowest_site": {"film's_bonds_changed": {"broken": {"Si–N": 4, "Si–O": 1}, "made": {"Si–N": 2, "Si–O": 1, "Si–Si": 1}}, "neighbours_Å": "N 1.94, N 1.96, N 2.02, Si 2.41, N 2.91", "cell's_moment_μB": 2.0, "guest's_Hirshfeld_moment_μB": 1.48, "highest_filled_level": {"over_the_film's_valence_edge_eV": 1.12, "share_on_the_guest": 0.56}, "lowest_empty_level": {"over_the_film's_valence_edge_eV": 2.73, "share_on_the_guest": 0.45}, "film's_strain_energy_eV": 6.59, "atoms_within_3.6_Å_of_the_guest_xyz": "N 0.76 1.52 0.95; N -1.61 0.61 -0.92; N 0.96 -1.78 -0.11; Si 0.34 -0.24 -2.37; N 2.91 0.15 0.05; Si -2.70 1.17 0.20; Si -1.11 1.45 -2.33; Si 2.56 -1.58 0.44; Si 2.42 1.33 1.30; N -0.45 -1.82 -2.48; Si 0.48 -2.79 -1.38; Si -0.24 2.78 1.49; N -3.05 -0.09 1.31; N -1.91 2.52 1.07; O -0.17 2.74 -1.96; N 1.98 0.05 -2.79; Si 3.03 0.79 -1.66; N -1.04 0.31 3.42"}, "highest_top": {"distance_from_the_lowest_site_Å": 5.5, "film's_bonds_changed_since_then": {"broken": {"Si–N": 2, "Si–O": 1, "Si–Si": 1}, "made": {"Si–N": 4, "Si–O": 1}}, "neighbours_Å": "N 1.94, O 2.17, Si 2.29, N 2.29, N 2.61", "guest's_Bader_charge_e": 0.71, "cell's_moment_μB": 2.0, "guest's_Hirshfeld_moment_μB": 2.19, "lowest_empty_level": {"over_the_film's_valence_edge_eV": 2.12, "share_on_the_guest": 0.53}, "film's_strain_energy_eV": 4.54, "atoms_within_3.6_Å_of_the_guest_xyz": "N -1.66 1.00 -0.05; O -0.32 -0.98 1.91; Si 0.79 -1.36 -1.67; N 1.46 -1.77 0.00; N -1.13 -0.52 -2.30; Si 1.27 -1.50 1.73; Si -1.81 0.96 -1.77; N 0.55 2.29 2.00; Si -2.76 1.40 1.18; Si -1.87 -1.28 2.42; N -0.92 2.39 -2.18; N 1.99 -0.34 2.75; O -2.60 0.14 2.26; Si 1.18 1.17 3.15; O 1.63 -1.06 -3.00; O -2.39 -2.33 1.29"}, "hops": [{"top_eV": 3.81, "neighbours_at_the_top_Å": "N 2.24, Si 2.44, N 2.46, N 2.46, N 2.47, Si 2.62, N 2.82", "next_site_eV": 2.44, "neighbours_there_Å": "N 1.96, N 2.29, Si 2.47, Si 2.63", "guest_moves_Å": 1.9, "film's_largest_move_Å": 1.9, "lesser_sites_passed": 4}, {"top_eV": 4.42, "top_is": "the highest point of a pull or a band, as no saddle converged", "neighbours_at_the_top_Å": "N 1.97, N 2.31, Si 2.43, O 2.52", "next_site_eV": 2.9, "neighbours_there_Å": "O 1.83, N 1.98, N 2.27, Si 2.41, N 2.72", "guest_moves_Å": 0.2, "film's_largest_move_Å": 2.1, "lesser_sites_passed": 3}, {"top_eV": 4.6, "neighbours_at_the_top_Å": "O 1.83, N 2.10, N 2.25, Si 2.45", "next_site_eV": 3.26, "neighbours_there_Å": "O 1.80, N 2.00, N 2.19, Si 2.56", "guest_moves_Å": 1.5, "film's_largest_move_Å": 1.0, "lesser_sites_passed": 2}, {"top_eV": 4.85, "neighbours_at_the_top_Å": "N 2.06, O 2.32, N 2.32, Si 2.53", "next_site_eV": 1.28, "neighbours_there_Å": "N 2.06, N 2.10, N 2.26, Si 2.37, Si 2.54", "guest_moves_Å": 1.3, "film's_largest_move_Å": 1.7, "lesser_sites_passed": 1}, {"top_eV": 4.91, "neighbours_at_the_top_Å": "N 1.94, O 2.17, Si 2.29, N 2.29, N 2.61", "next_site_eV": 3.64, "neighbours_there_Å": "N 2.07, N 2.09, O 2.26, N 2.40, Si 2.44", "guest_moves_Å": 3.8, "film's_largest_move_Å": 1.1, "lesser_sites_passed": 2}, {"top_eV": 4.68, "neighbours_at_the_top_Å": "O 2.02, N 2.31, N 2.36, N 2.78, Si 2.82", "next_site_eV": 3.78, "neighbours_there_Å": "N 2.21, Si 2.33, N 2.34, O 2.35, Si 2.40, O 2.48, O 2.77", "guest_moves_Å": 3.3, "film's_largest_move_Å": 1.5, "lesser_sites_passed": 4}], "film's_bonds_changed_at_the_end": {"broken": {"Si–N": 4, "Si–O": 1, "Si–Si": 1}, "made": {"Si–N": 4, "Si–O": 1, "Si–Si": 1}}, "lasting_change_in_the_film_eV": -1.13}}}, "doubts": ["Some of these results are doubtful; see the notes after them."], "notes_on_the_results": {"doubts": ["At the highest top in cell 1, in DD-PBE0, much of the spin lies in the film, away from the guest.", "At the highest top in cell 1, the state in DD-PBE0 has a moment of about 4 μB, but the structure was found with 2.", "At the highest top in cell 1, the program questions the state or energy in DD-PBE0 (changed_orbitals).", "In the single step over the highest top in cell 1, one of the film's atoms moves 1.0 Å, and the guest only 0.3 Å. That may be what frees the guest, or a lower chain may avoid it.", "In cell 2 the guest leaves the film damaged, so a lower way probably exists, which may be a collective one.", "At the highest top in cell 3, in PBEsol, an electron lies in the film, away from the guest.", "At the lowest site in cell 3, the guest binds to or undoes a flaw of the cell's own (N with 2 bonds), which may hold some of the charge, and may be rarer in a real film."]}, "run_times": ["further relaxations at one charge, in r²SCAN at the searches' cutoff, in our DFT code, 3 runs (111 atoms): 102 to 155 s each on one H100.", "a stretch of the search for hops, in r²SCAN at the searches' cutoff, in our DFT code, 11 runs (111 atoms): 92 to 4,247 s each on one H100.", "searches for saddles and their ends with a learned potential, and not DFT, 6 runs (111 atoms): 243 to 526 s each on one shared H100.", "saddles from proposed paths, in r²SCAN at the searches' cutoff, in our DFT code, 3 runs (111 atoms): 431 to 798 s each on one H100.", "bands that could complete a lower chain, in r²SCAN at the searches' cutoff, in our DFT code, 3 runs (111 atoms): 30 to 122 s each on one H100.", "single points in r²SCAN, with the search for lower states, in our DFT code, 11 runs (110 to 111 atoms): 31 to 766 s each on 8 vCPUs (AMD EPYC 9755).", "single points in r²SCAN, then r²SCAN+rVV10, then PBEsol, with the search for lower states, in our DFT code, 9 runs (111 atoms): 201 to 277 s each on 8 vCPUs (AMD EPYC 9755).", "single points in HSE06, then DD-PBE0, with the search for lower states, in our DFT code, 9 runs (111 atoms): 29 to 83 s each on one H100.", "relaxations of the film with the guest taken out, in r²SCAN at the searches' cutoff, in our DFT code, 3 runs (110 atoms): 234 to 255 s each on 4 vCPUs (AMD EPYC 9755)."]}